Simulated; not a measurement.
{"film": "amorphous In–Ga–Zn oxide (In:Ga:Zn = 4:1:1)", "defect": "one H in an oxygen vacancy", "method": "Plane-wave PAW DFT in VASP 6.6.1, with the potentials In_d, Ga_d_GW, Zn, O and H, at 450 eV, in a periodic amorphous cell of about 72 metal atoms, made self-consistent at the one k-point (¼, ¼, ¼). Each run begins with a rough one in PBEsol, which in a charged cell gives a BRMIX warning, as it starts from neutral atoms. Every run is a single point at a structure that r²SCAN relaxed in our DFT code, in a cell that a learned potential had quenched. A defect's structure is a minimum from a search about one site. It needn't be the lowest there, nor its charge the stable one. The cell has one defect for about 100 O, and a uniform background cancels any charge. Its O are matched to the perfect film's by the least movement, which also names any vacant site, and a distance from the defect is from the nearest of that site and its H. r²SCAN and LAK are meta-GGAs, and HSE06 is a screened hybrid. A quadrupole coupling, as NMR sees it, is C_Q = eQV_zz/h, where V_zz is the largest principal value in size of the electric field gradient at the nucleus, with the atoms at rest and no spin. η is that tensor's asymmetry, from 0 to 1, and near 1 the sign of C_Q means little. Q is 2.85783 for ²H, −25.58 for ¹⁷O, 772 for ¹¹⁵In, 107 for ⁷¹Ga and 122 for ⁶⁷Zn, in mb (Pyykkö, Mol. Phys. 116, 1328, 2018), the last good to 8%. The cores are frozen, so their polarisation is left out. The atoms described are any H, any hydroxyl's O, the nearest metal to any H on metal and, where electrons are trapped, the nearby metal or pair of metals whose spheres gain most s electrons in r²SCAN. Beside an H, those must also match the metals that hold the electrons in our DFT code. If that leaves no O or no metal, the most changed one is added, which is that within 4 Å whose 1s level the defect moves most, up or down. In, Ga and Zn count as bonded to O within 2.65, 2.35 and 2.5 Å, and to H within 2.45, 2.2 and 2.25, and H to O within 1.3. Sites with no such form, which can be most of them, give no value. Two sites that lead to one form count once, and a quantity is over those that have it in all its methods.", "film's_making": "The film is modelled by 7 cubic, periodic and stoichiometric cells of 174 atoms, with no surface and no hydrogen of their own. A learned potential cooled each from a melt, at 10 K/ps from 1,900 to 700 K, at no pressure. 1 more of this film's cells was dropped for beginning to crystallise. r²SCAN relaxed the cells to zero pressure, though a cube keeps a shear stress of about 1 GPa, and aged them: it put a vacancy (neutral, and +2) or a proton at each O, or a hydride beside each metal atom, relaxed, undid that and relaxed again, and kept any form that was over 0.04 eV lower with no O–O or metal–metal bond. A wider search can still find lower ones. A sputtered or ALD film isn't made so, and its structure may differ.", "known_errors": "Against PySCF's r²SCAN with all electrons in 11 small molecules, the gradients at In, Ga and Zn were on average 10 to 12% too small with the usual potentials, and 2 to 4% with semicore ones, which free the next s and p shells. With either they were about 4% too small at O, and 3% too large at H. In four cells of amorphous InGaZnO₄, semicore potentials raised In's by 10%, Ga's by 9% and Zn's by 4%. No value here is corrected for that. In five defects' cells with the usual potentials, a cutoff of 600 eV or four k-points moved an element's in r²SCAN by under 1% on average. No larger cell was tried, and no second code has repeated a film.", "lab_check": "Against seven measured couplings of Zn, Ga and O in crystalline oxides and hydroxides, r²SCAN's median miss was 20%, which misses our bar of 15%, LAK's 20% and HSE06's 18%. r²SCAN's were 20 to 26% too small at three Ga, 43% at the one Zn, and up to 17% too large at three O. With semicore potentials, which we tried afterwards, its median miss was 18%. We found none at In or H, or in a film.", "summary_of": "Quadrupole couplings", "density_g/cm³": 6.37, "cells": 7, "the size of ²H's C_Q at an H on metal at charge +1, in MHz": {"values": 21, "how_many_of_those_are_of_a_form_that": {"lies over another that a wider search found at its site": 1, "leaves a lasting rearrangement of the film": 1}, "mean": {"r²SCAN": 0.043, "LAK": 0.044, "HSE06": 0.044}, "standard_deviation": {"r²SCAN": 0.018, "LAK": 0.018, "HSE06": 0.018}, "least": {"r²SCAN": 0.015, "LAK": 0.016, "HSE06": 0.016}, "most": {"r²SCAN": 0.077, "LAK": 0.08, "HSE06": 0.08}, "mean_by_the_atom's_neighbours,_or_for_a_hydroxyl's_H_by_its_O's": {"In2 (11 values)": {"r²SCAN": 0.042, "LAK": 0.044, "HSE06": 0.044}, "InGa (3 values)": {"r²SCAN": 0.059, "LAK": 0.062, "HSE06": 0.061}}}, "the size of ²H's C_Q at an H on metal at charge −1 (with two electrons trapped on metals), in MHz": {"values": 23, "how_many_of_those_are_of_a_form_that": {"is shallow in r²SCAN, and may ionise in a larger cell": 16, "is of a sort that in HSE06 is almost never as stable as charge +1, except in Ga-rich films with no In": 23, "relaxes to another structure in HSE06": 2, "lies over another that a wider search found at its site": 13, "leaves a lasting rearrangement of the film": 6}, "mean": {"r²SCAN": 0.059, "LAK": 0.062, "HSE06": 0.061}, "standard_deviation": {"r²SCAN": 0.017, "LAK": 0.018, "HSE06": 0.017}, "least": {"r²SCAN": 0.027, "LAK": 0.029, "HSE06": 0.029}, "most": {"r²SCAN": 0.095, "LAK": 0.099, "HSE06": 0.096}, "mean_by_the_atom's_neighbours,_or_for_a_hydroxyl's_H_by_its_O's": {"In (3 values)": {"r²SCAN": 0.061, "LAK": 0.064, "HSE06": 0.062}, "In2 (6 values)": {"r²SCAN": 0.06, "LAK": 0.063, "HSE06": 0.062}, "In3 (4 values)": {"r²SCAN": 0.04, "LAK": 0.042, "HSE06": 0.042}, "InGa (3 values)": {"r²SCAN": 0.08, "LAK": 0.083, "HSE06": 0.082}, "InZn (4 values)": {"r²SCAN": 0.066, "LAK": 0.068, "HSE06": 0.068}}}, "the size of ¹¹⁵In's C_Q at a metal with a share of the trapped electrons at charge −1 (with two electrons trapped on metals), in MHz": {"values": 33, "how_many_of_those_are_of_a_form_that": {"is shallow in r²SCAN, and may ionise in a larger cell": 24, "is of a sort that in HSE06 is almost never as stable as charge +1, except in Ga-rich films with no In": 33, "relaxes to another structure in HSE06": 3, "lies over another that a wider search found at its site": 19, "leaves a lasting rearrangement of the film": 9}, "mean": {"r²SCAN": 239, "LAK": 247, "HSE06": 254}, "standard_deviation": {"r²SCAN": 66, "LAK": 68, "HSE06": 70}, "least": {"r²SCAN": 109, "LAK": 116, "HSE06": 117}, "most": {"r²SCAN": 405, "LAK": 415, "HSE06": 430}, "mean_by_the_atom's_neighbours,_or_for_a_hydroxyl's_H_by_its_O's": {"3 O (5 values)": {"r²SCAN": 253, "LAK": 264, "HSE06": 270}, "4 O (18 values)": {"r²SCAN": 248, "LAK": 258, "HSE06": 266}, "4 O and 1 H (4 values)": {"r²SCAN": 192, "LAK": 195, "HSE06": 202}, "5 O (4 values)": {"r²SCAN": 200, "LAK": 206, "HSE06": 213}}}, "the size of ¹¹⁵In's C_Q at the nearest metal to an H on metal at charge +1, in MHz": {"values": 14, "how_many_of_those_are_of_a_form_that": {"leaves a lasting rearrangement of the film": 1}, "mean": {"r²SCAN": 224, "LAK": 222, "HSE06": 235}, "standard_deviation": {"r²SCAN": 96, "LAK": 95, "HSE06": 100}, "least": {"r²SCAN": 66, "LAK": 66, "HSE06": 70}, "most": {"r²SCAN": 388, "LAK": 385, "HSE06": 404}, "mean_by_the_atom's_neighbours,_or_for_a_hydroxyl's_H_by_its_O's": {"4 O and 1 H (6 values)": {"r²SCAN": 289, "LAK": 286, "HSE06": 302}, "5 O and 1 H (8 values)": {"r²SCAN": 175, "LAK": 174, "HSE06": 184}}}, "the size of ¹¹⁵In's C_Q at the nearest metal to an H on metal at charge −1 (with two electrons trapped on metals), in MHz": {"values": 13, "how_many_of_those_are_of_a_form_that": {"is shallow in r²SCAN, and may ionise in a larger cell": 9, "lies over another that a wider search found at its site": 8, "is of a sort that in HSE06 is almost never as stable as charge +1, except in Ga-rich films with no In": 13, "leaves a lasting rearrangement of the film": 5, "relaxes to another structure in HSE06": 1}, "mean": {"r²SCAN": 271, "LAK": 269, "HSE06": 284}, "standard_deviation": {"r²SCAN": 116, "LAK": 114, "HSE06": 121}, "least": {"r²SCAN": 89, "LAK": 88, "HSE06": 97}, "most": {"r²SCAN": 456, "LAK": 453, "HSE06": 475}, "mean_by_the_atom's_neighbours,_or_for_a_hydroxyl's_H_by_its_O's": {"4 O and 1 H (4 values)": {"r²SCAN": 298, "LAK": 296, "HSE06": 312}, "5 O and 1 H (8 values)": {"r²SCAN": 243, "LAK": 241, "HSE06": 254}}}, "the size of ¹⁷O's C_Q at the most changed O within 4 Å at charge +1, in MHz": {"values": 21, "how_many_of_those_are_of_a_form_that": {"lies over another that a wider search found at its site": 1, "leaves a lasting rearrangement of the film": 1}, "mean": {"r²SCAN": 3.47, "LAK": 3.25, "HSE06": 3.64}, "standard_deviation": {"r²SCAN": 1.51, "LAK": 1.38, "HSE06": 1.57}, "least": {"r²SCAN": 0.75, "LAK": 0.72, "HSE06": 0.85}, "most": {"r²SCAN": 5.96, "LAK": 5.55, "HSE06": 6.23}, "mean_by_the_atom's_neighbours,_or_for_a_hydroxyl's_H_by_its_O's": {"In2Ga (4 values)": {"r²SCAN": 4.94, "LAK": 4.57, "HSE06": 5.18}, "In3 (3 values)": {"r²SCAN": 4.21, "LAK": 3.86, "HSE06": 4.48}, "In3Zn (3 values)": {"r²SCAN": 2.11, "LAK": 1.98, "HSE06": 2.25}, "In4 (4 values)": {"r²SCAN": 2.03, "LAK": 1.96, "HSE06": 2.12}}}, "the size of ¹⁷O's C_Q at the most changed O within 4 Å at charge −1 (with two electrons trapped on metals), in MHz": {"values": 23, "how_many_of_those_are_of_a_form_that": {"is shallow in r²SCAN, and may ionise in a larger cell": 16, "is of a sort that in HSE06 is almost never as stable as charge +1, except in Ga-rich films with no In": 23, "relaxes to another structure in HSE06": 2, "lies over another that a wider search found at its site": 13, "leaves a lasting rearrangement of the film": 6}, "mean": {"r²SCAN": 3.78, "LAK": 3.53, "HSE06": 3.97}, "standard_deviation": {"r²SCAN": 1.44, "LAK": 1.34, "HSE06": 1.52}, "least": {"r²SCAN": 0.97, "LAK": 0.9, "HSE06": 1.04}, "most": {"r²SCAN": 5.89, "LAK": 5.5, "HSE06": 6.16}, "mean_by_the_atom's_neighbours,_or_for_a_hydroxyl's_H_by_its_O's": {"In2Zn (3 values)": {"r²SCAN": 4.31, "LAK": 3.95, "HSE06": 4.58}, "In3 (6 values)": {"r²SCAN": 5.16, "LAK": 4.79, "HSE06": 5.45}, "In3Ga (5 values)": {"r²SCAN": 2.63, "LAK": 2.5, "HSE06": 2.71}, "In4 (3 values)": {"r²SCAN": 2.28, "LAK": 2.15, "HSE06": 2.44}}}, "the size of ⁶⁷Zn's C_Q at the nearest metal to an H on metal at charge −1 (with two electrons trapped on metals), in MHz": {"values": 6, "how_many_of_those_are_of_a_form_that": {"is shallow in r²SCAN, and may ionise in a larger cell": 4, "leaves a lasting rearrangement of the film": 1, "lies over another that a wider search found at its site": 4, "is of a sort that in HSE06 is almost never as stable as charge +1, except in Ga-rich films with no In": 6}, "mean": {"r²SCAN": 23.2, "LAK": 23.6, "HSE06": 23.9}, "standard_deviation": {"r²SCAN": 5.3, "LAK": 5.5, "HSE06": 5.1}, "least": {"r²SCAN": 18.3, "LAK": 18.4, "HSE06": 19.0}, "most": {"r²SCAN": 32.3, "LAK": 33.1, "HSE06": 32.8}}, "the size of ⁷¹Ga's C_Q at a metal with a share of the trapped electrons at charge −1 (with two electrons trapped on metals), in MHz": {"values": 9, "how_many_of_those_are_of_a_form_that": {"is shallow in r²SCAN, and may ionise in a larger cell": 5, "is of a sort that in HSE06 is almost never as stable as charge +1, except in Ga-rich films with no In": 9, "relaxes to another structure in HSE06": 1, "lies over another that a wider search found at its site": 5, "leaves a lasting rearrangement of the film": 3}, "mean": {"r²SCAN": 16.1, "LAK": 16.7, "HSE06": 16.5}, "standard_deviation": {"r²SCAN": 6.0, "LAK": 5.8, "HSE06": 6.1}, "least": {"r²SCAN": 8.9, "LAK": 9.7, "HSE06": 9.0}, "most": {"r²SCAN": 27.6, "LAK": 27.0, "HSE06": 28.2}}, "the size of ⁷¹Ga's C_Q at the nearest metal to an H on metal at charge +1, in MHz": {"values": 6, "how_many_of_those_are_of_a_form_that": {"lies over another that a wider search found at its site": 1}, "mean": {"r²SCAN": 17.4, "LAK": 17.5, "HSE06": 18.0}, "standard_deviation": {"r²SCAN": 8.3, "LAK": 8.3, "HSE06": 8.6}, "least": {"r²SCAN": 9.0, "LAK": 8.9, "HSE06": 9.2}, "most": {"r²SCAN": 29.0, "LAK": 29.2, "HSE06": 29.7}}, "the size of ⁷¹Ga's C_Q at the nearest metal to an H on metal at charge −1 (with two electrons trapped on metals), in MHz": {"values": 4, "how_many_of_those_are_of_a_form_that": {"is shallow in r²SCAN, and may ionise in a larger cell": 3, "is of a sort that in HSE06 is almost never as stable as charge +1, except in Ga-rich films with no In": 4, "relaxes to another structure in HSE06": 1, "lies over another that a wider search found at its site": 1}, "mean": {"r²SCAN": 16.5, "LAK": 16.6, "HSE06": 17.1}, "standard_deviation": {"r²SCAN": 10.0, "LAK": 10.1, "HSE06": 10.1}, "least": {"r²SCAN": 8.5, "LAK": 8.4, "HSE06": 9.1}, "most": {"r²SCAN": 29.7, "LAK": 29.9, "HSE06": 30.5}}}